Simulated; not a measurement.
{"formula": "MgCd3O4", "space_group": "P-43m", "property": "Pockels effect", "method": {"name": "r²SCAN perturbation theory for χ⁽²⁾, the Raman tensors, the Born charges and the vibrations at Γ, in a clamped cell at 0 K and at low optical frequency", "program": "The DFT code, with our own scripts for combining those by Veithen, Gonze and Ghosez's formula", "known_error": "In our tests on three crystals whose gaps in r²SCAN are under 1.5 eV, CdSe's r was 0.9 times the measured one, GaAs's 1.4 times, and CuCl's had the wrong sign."}, "notes": ["r is in Voigt's notation, with x, y and z along a, b and c. Symmetry gives the entries that aren't listed, and all change sign in the inverted crystal.", "Each largest value is over all polarisations of the light and directions of the field. The field's sense, which isn't given, is the one that makes r positive, and its parts' signs follow that.", "A field E changes the refractive index n by −n³rE/2.", "A direction in square brackets is a lattice vector's.", "The remaining notes are on the crystal's structure and ground state.", "The gap of an oxide of Zn, Cd, In or tetravalent Sn in r²SCAN is often half the real one."], "caution": "The crystal's structure or ground state is in some doubt; see the notes after the results.", "values": {"largest_r_pm_per_V": 5.36, "largest_n3r_pm_per_V": 57.3, "largest_n3r_over_the_permittivity_along_the_field_pm_per_V": 6.08, "of_the_largest_r": {"light_polarised": "along [111]", "field": "along [111]", "electrons_part_pm_per_V": 6.19, "ions_part_pm_per_V": -0.83, "clamped_permittivity_along_the_field": 9.41, "vibrations_that_give_most": [{"frequency_cm-1": 111, "part_pm_per_V": -0.59, "kinetic_energy": "81% on Cd"}, {"frequency_cm-1": 271, "part_pm_per_V": -0.52, "kinetic_energy": "38% on Mg, 33% on Cd and 29% on O"}, {"frequency_cm-1": 374, "part_pm_per_V": 0.35, "kinetic_energy": "84% on O and 10% on Mg"}]}, "r_pm_per_V": {"r41": 4.64}, "electrons_parts_pm_per_V": {"r41": 5.36}, "ions_parts_pm_per_V": {"r41": -0.72}, "refractive_index": 2.203}, "structure": {"cell": {"a": 4.938}, "sites": [["Mg", "1a", 0, 0, 0], ["Cd", "3c", 0, 0.5, 0.5], ["O", "4e", 0.2315, 0.2315, 0.2315]], "relaxed_in": "r²SCAN", "starting_structure": "a calculated one from the Alexandria database"}, "ground_state": {"method": "r²SCAN", "program": "dft", "energy_above_hull_meV_per_atom": 110, "magnetic_order": "none"}, "notes_on_the_results": {"notes": ["The electrons' response keeps r²SCAN's own gap, which is about 0.9 eV on its k-mesh, though a mesh can miss the band edges. The cell is clamped, as above its acoustic resonances, so the part that a piezoelectric strain adds is left out.", "The product n³r is largest for about the same light and field as r.", "The ratio of n³r to the clamped permittivity along the field is largest for about the same light and field as r.", "The remaining notes are on the crystal's structure and ground state.", "Another structure of this formula, one built by analogy with a form of CaCd₃O₄, in space group Cmmm, lies 49 meV per atom below the crystal."]}, "run_times": {"this_property": ["r²SCAN DFPT Raman tensors and χ⁽²⁾ with their ground state (8 atoms, 5×5×5 k-mesh, 10×10×10 k-mesh for the density and further k-points of its own for the field's response): 1.8 min on 16 vCPUs (AMD EPYC).", "r²SCAN DFPT Γ-point phonons, permittivity and Born charges with their ground state (8 atoms, 256 k-points, further k-points of its own for the field's response): 47 s on 16 vCPUs (AMD EPYC).", "Together these used 41 vCPU-minutes."]}}